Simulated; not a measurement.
{"formula": "SnGeSe4", "space_group": "P-42c", "property": "Bader charges", "method": {"name": "r²SCAN+rVV10, with Bader's analysis of the density", "program": "our DFT code", "known_error": "In our tests on over 100 crystals, our DFT code's and VASP's mean charges of an element differed by 0.01 e in the median, and by about 0.3 e at most, in perchlorates, where our DFT code's match a calculation with all the electrons."}, "notes": ["A Bader charge is not an oxidation state: in a salt it's usually smaller, and in an alloy it also counts how the atoms share the space.", "Our own script averages the atoms' charges, and gives any maximum of the density on a bond between two like atoms of a non-metal or metalloid to those atoms.", "The values leave out spin–orbit coupling."], "caution": "The crystal's structure or ground state is in some doubt; see the notes after the results.", "structure": {"cell": {"a": 5.866, "c": 9.937}, "sites": [["Sn", "2e", 0, 0, 0], ["Ge", "2b", 0.5, 0, 0.25], ["Se", "8n", 0.2611, 0.2757, 0.6258]], "relaxed_in": "r²SCAN+rVV10", "starting_structure": "a calculated one from the Alexandria database"}, "values": {"mean_charges_e": {"Sn": 1.27, "Ge": 1.01, "Se": -0.57}, "mean_basin_volumes_Å3": {"Sn": 21.1, "Ge": 15.6, "Se": 33.6}}, "ground_state": {"method": "r²SCAN+rVV10", "program": "our DFT code", "energy_above_hull_meV_per_atom": 39, "magnetic_order": "none"}, "notes_on_the_results": {"notes": ["The remaining notes are on the crystal's structure and ground state.", "At its size, the gap in r²SCAN+rVV10 is typically 20 to 40% too narrow, by our tests, and can be under half the real one."]}, "run_times": {"this_property": ["Our DFT code, r²SCAN+rVV10 single point with Bader charges (12 atoms, 128 k-points): 89 s on 4 vCPUs (AMD EPYC)."]}}